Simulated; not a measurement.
{"formula": "CsNpVBr6", "space_group": "P312", "property": "orbital make-up of the electronic states", "method": {"name": "r²SCAN+U (U = 1 eV on Np and 1 eV on V), with Löwdin's projections of the states", "program": "dft", "known_error": "We haven't tested it with a U on an f shell, and without a U another choice of orbitals often changes a share by 10 to 60% of itself, and typically moves a centre by 0.1 eV, or by 0.3 for an early metal's d and 0.7 for a metal's p."}, "notes": ["The DFT code projects the states on free atoms' orbitals, made orthogonal by Löwdin's method, and our own script averages over energy, so counts and shares are approximate.", "A shell's centre is the mean energy of the middle 80% of its filled states, over all its element's atoms, and its marks are the means around their 10% and 90% points. Its count includes its share of the bonds, so a formally empty shell has one too.", "Energies are from the valence-band top, and states are counted down to −12 eV, or −17 for Cs 5p, Np 6d, V 3d and Br 4p. A shell may have gaps between its marks, so its centre is a mean and needn't be a level. Weight in a distant band can pull a mark far out, and the centre too.", "The U lowers the filled states of the shell that it acts on and raises the empty ones, so these figures depend on its size.", "In reality the 5f states of Np are much changed by spin–orbit coupling and by correlation, which are left out, so their figures are only a rough guide.", "The shares of the highest filled and the lowest empty state are means over any states that are degenerate with them. Those within 0.3 eV can differ, since a flatter band nearby can outweigh that state.", "The rest of the states lies in shells that aren't named, such as most elements' outer s, or in no orbital, as between the atoms. Most metals' empty p shells aren't projected on, so their neighbours' counts and shares take in part of that weight.", "The empty d shell of Cs isn't projected on, so the other atoms' shares take in part of that weight.", "The d shell of Np is wide enough to take in part of the neighbours' states, so its weight in the filled states can be too high.", "These states are calculated without spin–orbit coupling, which would split Br 4p and Cs 5p.", "The remaining notes are on the crystal's structure and ground state.", "The ground state's moments on neptunium are the spins alone, without the orbital moments that spin–orbit coupling brings. The real moments on neptunium, and their order, may be quite different, or they may vanish.", "In our tests on five chlorides and bromides, the gap in r²SCAN with a U was up to 1.5 eV too narrow.", "r²SCAN+U can choose the wrong magnetic order, or give one to a crystal that really has none."], "caution": "The crystal's structure or ground state is in some doubt; see the notes after the results.", "values": {"filled_shells": {"Cs 5p": {"electrons_per_atom": 6.0, "centre_eV": -8.08, "lower_mark_eV": -8.1, "upper_mark_eV": -8.0}, "Np 6d": {"electrons_per_atom": 1.7, "centre_eV": null, "lower_mark_eV": null, "upper_mark_eV": -2.2}, "Np 5f": {"electrons_per_atom": 4.2, "centre_eV": -0.45, "lower_mark_eV": -1.9, "upper_mark_eV": -0.1}, "V 3d": {"electrons_per_atom": 3.6, "centre_eV": -0.78, "lower_mark_eV": -3.2, "upper_mark_eV": 0.0}, "Br 4p": {"electrons_per_atom": 5.5, "centre_eV": -2.66, "lower_mark_eV": -3.7, "upper_mark_eV": -1.8}}, "shares_within_0.3_eV_of_the_valence_band_top_percent": {"V 3d": 51, "Np 5f": 33, "Br 4p": 15, "the rest": 1}, "shares_within_0.3_eV_of_the_conduction_band_bottom_percent": {"Np 5f": 94, "Br 4p": 2, "V 3d": 1, "Np 6d": 1, "the rest": 1}, "shares_of_the_highest_filled_state_percent": {"V 3d": 59, "Np 5f": 22, "Br 4p": 19, "the rest": 1}, "shares_of_the_lowest_empty_state_percent": {"Np 5f": 97, "Br 4p": 1, "the rest": 2}, "other_spins_edge_below_the_valence_band_top_eV": 1.7, "other_spins_edge_above_the_conduction_band_bottom_eV": 0.8, "top_and_bottom_have_opposite_spins": false}, "structure": {"cell": {"a": 7.151, "c": 8.306}, "sites": [["Cs", "1a", 0, 0, 0], ["Np", "1d", "1/3", "2/3", 0.5], ["V", "1f", "2/3", "1/3", 0.5], ["Br", "6l", 0.3752, 0.0245, 0.3065]], "relaxed_in": "r²SCAN+U (U = 1 eV on Np and 1 eV on V)", "starting_structure": "a calculated one from the Alexandria database"}, "ground_state": {"method": "r²SCAN+U", "program": "dft", "energy_above_hull_meV_per_atom": 50, "magnetic_order": "ferromagnetic", "kind_of_order_is_decided_in_this_method": false}, "notes_on_the_results": {"notes": ["Part of Np 6d lies far down, among the s bands, which pull its lower mark down to −14.8 eV, and can pull its centre too, which comes out at −4.71 eV, so neither is given as a value.", "The highest energy at which Cs 5p holds most of the states is −8.03 eV, and the next band begins 3.65 eV above that.", "The remaining notes are on the crystal's structure and ground state.", "The magnetic order is undecided, since the lowest states are too close to rank with confidence.", "The electrons with a U may settle in several states, and this is the lowest that a search found in this cell."]}, "run_times": {"this_property": ["r²SCAN+U single point with density of states (9 atoms, 48 k-points, 567-point k-mesh for the density of states, spin-polarised): 70 s on 16 vCPUs (Intel Xeon)."]}}